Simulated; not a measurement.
{"formula": "Na3TmSi2O7", "space_group": "P6_3", "property": "effective masses", "method": {"name": "r²SCAN without spin–orbit coupling or phonons, as the bare bands' conductivity masses, averaged over each edge's carriers at 300 K", "program": "Our DFT code and BoltzTraP2 26.3.1"}, "notes": ["A carrier's mass is the harmonic mean over directions.", "The distance to the next band is the least at one k-point, among the states within 0.1 eV of the edge.", "Real 4f levels, which are left out, can lie within the gap, and then take the place of a band edge.", "The remaining notes are on the crystal's structure and ground state.", "Tm is calculated as trivalent, with its 4f electrons held in the core, so their moment and levels are left out. Its PAW file is pslibrary's, regenerated with an added f projector that was set by agreement with VASP.", "Tm's empty 4f level may really lie below the conduction band, and narrow the gap.", "The gap in r²SCAN is usually too narrow, unless a real 4f level lies inside it."], "caution": "Some of these results are doubtful; see the notes after them.", "structure": {"cell": {"a": 9.35, "c": 13.653}, "sites": [["Na", "2a", 0, 0, 0], ["Na", "2b", "1/3", "2/3", 0.2212], ["Na", "2b", "1/3", "2/3", 0.7491], ["Na", "6c", 0.0163, 0.6853, 0.5892], ["Na", "6c", 0.014, 0.6829, 0.9123], ["Tm", "2a", 0, 0, 0.2503], ["Tm", "2b", "1/3", "2/3", 0.5185], ["Tm", "2b", "1/3", "2/3", 0.9786], ["Si", "6c", 0.0194, 0.672, 0.1413], ["Si", "6c", 0.0191, 0.6723, 0.3603], ["O", "6c", 0.0448, 0.1961, 0.6401], ["O", "6c", 0.0488, 0.1984, 0.8594], ["O", "6c", 0.1025, 0.681, 0.251], ["O", "6c", 0.1259, 0.5155, 0.8796], ["O", "6c", 0.1265, 0.5148, 0.6208], ["O", "6c", 0.1691, 0.7304, 0.4384], ["O", "6c", 0.1741, 0.7282, 0.0666]], "relaxed_in": "r²SCAN", "starting_structure": "a calculated one from the Materials Project"}, "values": {"electron_mass_mₑ": 0.52, "electron_masses_by_direction_mₑ": {"in the ab plane": 0.53, "along c": 0.51}, "electron_density_of_states_mass_mₑ": 0.52, "effective_density_of_conduction_states_at_300_K_per_cm3": 9.3e+18, "conduction_bottom_at": "Γ", "distance_to_the_next_conduction_band_eV": 0.64, "hole_mass_mₑ": 21, "hole_masses_by_direction_mₑ": {"in the ab plane": 35, "along c": 11}, "hole_density_of_states_mass_mₑ": 20, "effective_density_of_valence_states_at_300_K_per_cm3": 2.3e+21, "valence_top_at": "M", "distance_to_the_next_valence_band_eV": 0.0}, "ground_state": {"method": "r²SCAN", "program": "our DFT code", "energy_above_hull_meV_per_atom": 9, "magnetic_order_without_4f_moments": "none"}, "notes_on_the_results": {"notes": ["A check of the slopes at some points suggests that the interpolation makes the holes about 11% too heavy."], "on_the_method": {"known_error": "We have no test on bands as narrow as its holes', whose masses depend strongly on the functional, and whose real carriers often hop as small polarons."}}, "run_times": {"this_property": ["Our DFT code, r²SCAN single point with band energies, 6 runs (78 atoms, 18 k-points): from 31 s (bands at 10 k-points) to 9.7 min (bands at 320 k-points) on 16 vCPUs (AMD EPYC), summing to 26 min.", "BoltzTraP2, band interpolation and Boltzmann transport (78 atoms, 20 bands, 234 irreducible k-points): 8 s on 4 vCPUs (AMD EPYC).", "Together these used 6.8 vCPU-hours."]}}